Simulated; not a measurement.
{"formula": "Au2(SeO3)2(SeO4)", "space_group": "Cmc2_1", "property": "point defect", "of": {"defect": "interstitial Li"}, "method": {"name": "HSE06 supercell at one k-point, with the atoms held where r²SCAN+rVV10 left them after a search in PBEsol, and corrected for its size", "program": "VASP 6.6.1, with our DFT code for the band gap and the permittivities, and pydefect 0.10.1 for the correction", "known_error": "This sort of defect wasn't checked systematically, but donors' levels deeper than 0.1 eV were 0.3 eV from measured ones on average, and anion vacancies' 0.5 eV."}, "notes": ["Charges from +1 to −1 were calculated, in a supercell of 90 atoms whose images lie 10.4 Å apart. There, at one mean-value k-point, away from Γ, VASP relaxed six defect structures with PBEsol, and then, with r²SCAN+rVV10, the best at each charge that the defect held. A relaxation stops, often at its first step in the second functional, once it is predicted to gain under 4 meV more in the first or 8 meV in the second, and that gain is counted. One that runs out of steps may have up to 50 meV left. The size correction (after Kumagai and Oba) uses a static permittivity of 4.3 to 8.4 by axis.", "Only its likeliest places were calculated, so a lower one may have been missed. Only the nearest neighbours are listed, so longer bonds may be left out.", "The remaining notes are on the crystal's structure and ground state.", "In our tests on compounds of Rh, Ir, Pd, Pt or Au with oxygen or a halogen, the gap in r²SCAN+rVV10 was typically 30 to 50% narrower than HSE06's, which may itself be too wide."], "caution": "Some of these results are doubtful; see the notes after them.", "values": {"host_band_gap_eV": 2.67, "stable_charges": [1, 0], "further_charges_may_be_stable": true, "transition_levels": [{"charges": "+1/0", "above_valence_band_eV": null, "below_conduction_band_eV": null}]}, "structure": {"cell": {"a": 16.738, "b": 6.293, "c": 8.269}, "sites": [["Au", "8b", 0.1597, 0.0324, 0], ["Se", "4a", 0, 0.1351, 0.6558], ["Se", "8b", 0.1605, 0.4587, 0.3785], ["O", "4a", 0, 0.2349, 0.476], ["O", "4a", 0, 0.2897, 0.8111], ["O", "8b", 0.0793, 0.0362, 0.1783], ["O", "8b", 0.1533, 0.3461, 0.0219], ["O", "8b", 0.1698, 0.2776, 0.535], ["O", "8b", 0.2402, 0.0287, 0.8212]], "relaxed_in": "r²SCAN+rVV10", "starting_structure": "a measured one from the Crystallography Open Database"}, "ground_state": {"method": "r²SCAN+rVV10", "program": "our DFT code", "energy_above_hull_meV_per_atom": 8, "magnetic_order": "none"}, "notes_on_the_results": {"notes": ["VASP then ran HSE06 on two of the defect's structures and on the perfect cell, with the atoms held. Those are the states that were stable in r²SCAN or might become so, and the hybrid hasn't tested any other charge. The valence-band top is the perfect cell's highest level, moved by r²SCAN's step from its k-point to the true top, and the gap of 2.7 eV is HSE06's by our DFT code. These values leave out spin–orbit coupling, which widens the ground state's gap by 0.08 eV.", "As the Fermi level rises through the gap, the defect's charge goes from +1 to 0. (+1/0) isn't settled: at a charge of 0, the study in r²SCAN, with self-interaction taken out, traps its electron, and the hybrid binds it less than that study does, and by under 0.6 eV if at all, on a structure from that study. It isn't known whether the defect can turn negative.", "Counting from the valence-band top, the study from r²SCAN+rVV10's energies, in the same gap, has (+1/0) at 2.19 eV. That study's energy at a charge of 0 isn't plain r²SCAN's, whose self-interaction tends to spread a carrier. The trapped electron's energy is taken from its orbital, as calculated in the same structure without that carrier. Not all of that study's levels are settled.", "At a charge of +1, it has 4 O at 2.05 to 2.28 Å, and one O atom has moved 0.8 Å towards it.", "With self-interaction taken out, the study in r²SCAN traps an electron 0.48 eV from the conduction-band bottom, at a charge of 0. Methods can differ by half an eV or more on such a carrier, even on one structure.", "These further numbers aren't settled. A state at a charge of 0 isn't counted, since a carrier is bound less than in r²SCAN with its self-interaction taken out. If it is counted, then by HSE06's own states, at +1 and 0, (+1/0) lies 0.23 eV below the conduction-band bottom.", "No starting structure put a second electron into the first one's distortion, so a state with two may lie lower than any here, which would deepen its level or add one.", "HSE06 often makes so wide a gap too narrow, by a few tenths of an eV or, in the widest, by over 2 eV, so levels may lie further from one edge or both than is given, and one just inside the true gap may be missed."]}, "run_times": {"this_property": ["Our DFT code, r²SCAN single point (30 atoms, 24 k-points): 29 s on 4 vCPUs (AMD EPYC).", "Our DFT code, r²SCAN single point (30 atoms, 96 k-points): 18 s on 16 vCPUs (AMD EPYC).", "Our DFT code, r²SCAN single point with band energies (30 atoms, 24 k-points, bands at 49 k-points): 26 s on 16 vCPUs (AMD EPYC).", "Our DFT code, r²SCAN single point with band energies, 2 runs (30 atoms): 30 s (24 k-points, bands at 8 k-points) and 31 s (48 k-points, bands at 4 k-points) on 4 vCPUs.", "Our DFT code, HSE06 single point (30 atoms, 48 k-points): 2.3 min on 32 vCPUs (AMD EPYC).", "Our DFT code, r²SCAN DFPT Γ-point phonons, permittivity and Born charges with their ground state (30 atoms, 48 k-points, further k-points of its own for the field's response): 12 s on one H100 GPU.", "pydefect, finite-size charge corrections, 10 runs: 2 to 3 s each on 4 vCPUs, summing to 23 s.", "Its runs, timed or not, include those on the perfect crystal, and the semilocal search for the defect's structures."]}}